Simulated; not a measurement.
{"formula": "Fr2Se2O5", "space_group": "Cm", "property": "spin–orbit splittings at the band edges", "method": {"name": "r²SCAN with spin–orbit coupling", "program": "dft", "known_error": "In our tests on 11 semiconductors with no atom heavier than tellurium, r²SCAN's split-off energies were typically 5% under the measured ones (in Carrier and Wei, arXiv:cond-mat/0403409), while its gaps are usually too narrow, and its spin splittings have had only one test against measurement (Sakano et al., arXiv:1205.3005)."}, "notes": ["The bands, and so the gap, were made self-consistent with spin–orbit coupling, with no atom moved.", "Coordinates of k are in the reciprocal axes of the conventional cell.", "The remaining notes are on the crystal's structure and ground state.", "Nearly all the compounds of Fr from which the hull is built are copies of like elements' compounds, so a missing competing phase is likelier than usual.", "The gap in r²SCAN+rVV10 is typically 20 to 30% too narrow, by our tests."], "caution": "The crystal's structure or ground state is in some doubt; see the notes after the results.", "structure": {"cell": {"a": 7.996, "b": 12.087, "c": 4.11, "beta": 93.71}, "sites": [["Fr", "4b", 0, 0.2343, 0], ["Se", "2a", 0.2638, 0, 0.3593], ["Se", "2a", 0.6609, 0, 0.5612], ["O", "2a", 0.4806, 0, 0.2425], ["O", "4b", 0.2604, 0.3892, 0.4335], ["O", "4b", 0.262, 0.1119, 0.5952]], "relaxed_in": "r²SCAN+rVV10", "starting_structure": "a guess, made by putting other elements into another crystal's structure, with its cell estimated from like compounds, by learned potentials and a fit to DFT's volumes"}, "values": {"r²SCAN_gap_without_the_coupling_eV": 3.94, "r²SCAN_gap_with_the_coupling_eV": 3.93, "valence_top_at": "near k = (0, 0.87, 0.5)", "conduction_bottom_at": "near k = (0, 0.15, 0)", "valence_spin_splitting_meV": 13, "valence_spin_splitting_coefficient_α_eV_Å": 0.11, "conduction_spin_splitting_meV": 8, "conduction_spin_splitting_coefficient_α_eV_Å": 0.05}, "ground_state": {"method": "r²SCAN+rVV10", "program": "dft", "energy_above_hull_meV_per_atom": 0, "magnetic_order": "none"}, "notes_on_the_results": {"notes": ["Without the coupling, neither edge is a threefold level that lies clear of the other bands, so no split-off energy is given.", "Spins at the valence edge: the band's two branches lie 13 meV apart. The edge lies 0.065 Å⁻¹ from the zone-boundary point k = (0, 1, 0.5), where time reversal makes them meet, and 3.4 meV higher than the band there. Near that point they part by 2αk, with a linear coefficient α of 0.11 eV Å along [0 1 0], under 0.05 roughly along [2 0 −3], and next to nothing at right angles to both. The spins mix Rashba's pattern with Dresselhaus's. Their component along any one axis makes up at most 86% of their squared length, with each direction of k weighted by its splitting squared. Rashba's pattern makes up 67% of the spins' squared length, with the same weights.", "Spins at the conduction edge: the band's two branches lie 7.8 meV apart. The edge lies 0.076 Å⁻¹ from Γ, where time reversal makes them meet, and 1.9 meV lower than the band there. Near Γ they part by 2αk, with a linear coefficient α of 0.05 eV Å across [0 0 1] and next to nothing along it. The spins mix Rashba's pattern with Dresselhaus's. Their component along any one axis makes up at most 55% of their squared length, with each direction of k weighted by its splitting squared. Rashba's pattern makes up 77% of the spins' squared length, with the same weights.", "The remaining notes are on the crystal's structure and ground state.", "The crystal's relaxation began in space group P1 with 9 atoms in the primitive cell, and ended within 0.03 Å of the higher symmetry of space group Cm.", "Started from a learned potential's guess instead, DFT relaxes the crystal into another form, with space group P1 and 21.98 Å³ per atom, which is 9 meV per atom lower, and which the energy above the hull doesn't count."]}, "run_times": {"this_property": ["r²SCAN single point (9 atoms, 54 k-points): 45 s on 4 vCPUs (Intel Xeon).", "r²SCAN single point (9 atoms, 200 k-points): 35 s on 16 vCPUs (Intel Xeon).", "r²SCAN single point with band energies (9 atoms, 54 k-points, bands at 185 k-points): 34 s on 16 vCPUs (Intel Xeon).", "r²SCAN single point with band energies (9 atoms, 54 k-points, bands at 37 k-points): 69 s on 4 vCPUs (Intel Xeon).", "r²SCAN+SOC single point with band energies (9 atoms, 54 k-points, with a search for the band edges over many further k-points): 10 min on 16 vCPUs (Intel Xeon).", "Together these used 3.1 vCPU-hours."]}}